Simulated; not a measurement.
{"formula": "TiZnSb", "space_group": "P4/nmm", "property": "electric field gradients and quadrupole couplings", "method": {"name": "r²SCAN", "program": "dft", "known_error": "In our tests on 74 crystals, none a known magnet or with a U, 83 quadrupole couplings lay typically 10% from the measured ones, but small ones can be far off, and in four salts with nearly degenerate d orbitals Fe's Mössbauer splittings were mostly 1.6 to 3 times too large."}, "notes": ["The gradients are for atoms at rest. Vzz is the tensor's principal value of largest size. A coupling is the size of eQVzz/h, for the isotope's tabulated quadrupole moment Q (Stone, IAEA, INDC(NDS)-0833, 2021).", "Spin–orbit coupling is left out, which can move the gradients at and beside Sb. In our tests it moved some heavy elements' by next to nothing, and Bi's in Bi₂Se₃ by over half.", "The gradients are those of the magnetic state, whose order, uneven filling of the orbitals or slight distortion can give a site a gradient or an asymmetry that the structure's symmetry forbids. Where it makes a site's atoms differ, the largest is given. An NQR line leaves out the hyperfine field of that order, which would split it."], "caution": "Some of these results are doubtful; see the notes after them.", "values": {"sites": {"Ti": {"Vzz_1e21_V_per_m2": 2.12, "asymmetry": 0.0, "isotope": "49Ti", "quadrupole_coupling_size_MHz": 12.7, "highest_NQR_line_MHz": 2.71}, "Zn": {"Vzz_1e21_V_per_m2": -3.77, "asymmetry": 0.0, "isotope": "67Zn", "quadrupole_coupling_size_MHz": 11.1, "highest_NQR_line_MHz": 3.34}, "Sb": {"Vzz_1e21_V_per_m2": -10.9, "asymmetry": 0.0, "Vzz_axis": "along c (towards a neighbouring Zn)", "isotope": "121Sb", "quadrupole_coupling_size_MHz": 143, "highest_NQR_line_MHz": 42.9}}}, "structure": {"origin_choice": 2, "cell": {"a": 4.165, "c": 6.6}, "sites": [["Ti", "2a", 0.75, 0.25, 0], ["Zn", "2c", 0.25, 0.25, 0.2889], ["Sb", "2c", 0.25, 0.25, 0.7012]], "relaxed_in": "r²SCAN", "starting_structure": "a guess, made by putting other elements into another crystal's structure, and relaxing or resizing it with learned potentials"}, "ground_state": {"method": "r²SCAN", "program": "dft", "energy_above_hull_meV_per_atom": 0, "magnetic_order": "ferromagnetic", "kind_of_order_is_decided_in_this_method": false}, "notes_on_the_results": {"notes": ["By Löwdin's projections, Sb's p orbital along the axis of Vzz holds 1.42 electrons, and the two across it 1.34 each on average. These counts move charge from anions to cations, so they compare only between sites with like neighbours, and to about 0.03 electron. In our tests an imbalance of under 0.2 electron followed the gradient poorly.", "At Ti and Zn, a coarser mesh of k-points may change the gradient by up to a quarter, or by 0.04 × 10²¹ V/m² where it is small.", "The remaining notes are on the crystal's structure and ground state.", "The magnetic order is undecided, since the lowest states are too close to rank with confidence. DFT often gives a metal weak moments that the real one lacks, so this one's may not be real."]}, "run_times": {"this_property": ["r²SCAN single point with electric field gradients, 2 runs (6 atoms, spin-polarised): 20 s (1,620 k-points) and 30 s (3,528 k-points) on 16 vCPUs (AMD EPYC).", "r²SCAN single point (6 atoms, 720 k-points, spin-polarised): 50 s on 4 vCPUs (AMD EPYC).", "Together these used 17 vCPU-minutes."]}}